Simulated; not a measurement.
{"material": "amorphous SiO₂/largely crystalline HfO₂ with an oxide layer of 50% B and 50% Ca", "family": "dipole layers between amorphous silica and largely crystalline hafnia", "design": {"dopant": "Ca", "codopant": "B", "share": 50}, "added_cations_1e14_per_cm2": {"B": 3.63, "Ca": 3.63}, "method": "Learned potentials made this structure. NEP89 quenched the two films, and PET-MAD relaxed them, and then, with every mass set to 25 u, melted the middle of the stack at 5000 K, held it at 3200 K for 4.5 ps, cooled it to 1400 K in 9 ps and then to 100 K, and relaxed it. r²SCAN at 500 eV (PAW, Γ point, dipole correction) then relaxed it for up to 12 steps, towards 0.12 eV/Å. Atoms tagged 0 stayed where the potentials put them, and those tagged 2 moved as one body. The undoped stacks' and crystalline oxides' values were calculated beforehand in the DFT code, with the same PAW files. A threshold shift is the vacuum step of a blank, which is the same stack with a layer of HfO₂, less this stack's.", "check_against_measurements": "This method missed its check: for six elements, differences between mean shifts were 0.32 V off, where 0.25 was allowed and predicting no change gives 0.44. That supports a large change's direction, and not its size. The other quantities are unchecked. No measured shift was compared for B. No measured shift was compared for Ca.", "limits": "There is no silicon channel, gate metal or fixed charge, and the layer was put at the interface by hand. The potentials have no explicit long-range electrostatics. PET-MAD's energies favour large dipoles more than r²SCAN's do, so it probably exaggerates differences between layers. The slab's free faces can set its gap. The melt's height is fixed by an assumed volume for each oxide, which the added thickness mostly repeats.", "note": "This is one small glass. Its step scatters from glass to glass by 0.6 to 1.2 V, depending on the layer, so only the mean of many is a prediction. A state's shares are as the DFT code divides it among the atoms, and another division would give other shares.", "zero_of_the_shifts": "The blank only adds HfO₂ to HfO₂, which should shift nothing, yet its vacuum step lies 0.26 ± 0.05 V from that of the stack with no layer, for an unknown cause. So the zero of these shifts is unsure by about that much, and those from the blank were mostly more negative than the measured ones.", "threshold_shift_of_all_cells_V": {"mean": -0.657, "standard_error": 0.076, "cells": 128, "mean_from_the_stack_with_no_layer": -0.392}, "r2SCAN": {"vacuum_step_hafnia_less_silica_eV": -0.021, "slab_gap_eV": 3.944, "highest_filled_state_shares": {"O": 0.94, "Si": 0.0, "Hf": 0.05, "Ca": 0.0, "B": 0.0}, "lowest_empty_state_shares": {"O": 0.66, "Si": 0.31, "Hf": 0.01, "Ca": 0.02, "B": 0.0}, "threshold_shift_V": -1.529, "largest_force_left_eV_per_angstrom": 0.271, "dopants": {"B": {"effective_coordination_number": 3.21, "oxygen_bond_angstrom": 1.406, "share_of_its_oxygens_on_Si": 0.0, "share_of_its_oxygens_on_Hf": 0.92}, "Ca": {"effective_coordination_number": 4.15, "oxygen_bond_angstrom": 2.305, "share_of_its_oxygens_on_Si": 0.33, "share_of_its_oxygens_on_Hf": 0.87}}, "Si_O_Si_bridges": 44, "oxygens_on_one_Si": 8, "O_O_bonds": 0}, "structure_from_the_learned_potentials": {"cell_angstrom": [10.5, 10.5, 29.0], "elements": "O O Si O O O O O O O Si O O O Si Si O O Si Si O O Si Si O O Si O Si Si O Si Si Si Si Si O Si Si O Si O Si O O O O O Si O O O O O O Si O O O O O O O Si O O Si O O O O O Hf O O Hf O O O O O Hf Hf Hf O Hf O O O O Hf O O O Hf O O Hf Hf O O O O O O O Hf O O O Hf Hf Hf O O O O O O O O Hf O O O Hf Hf Hf O Hf O Hf O O Hf O O O O Hf Hf Hf O O O Ca Ca O O B O O B B O O O O O Ca Ca B", "tags": "010111010010110100001001011111000111000000000101000011110111110111111000211212212211112222212211112211211212211121122121221121121222211211221221111111111111111111", "positions_angstrom": [[8.918, 8.432, 8.522], [3.628, 9.668, 12.473], [9.775, 1.052, 7.288], [8.122, 10.04, 10.417], [9.723, 7.914, 11.177], [5.641, 0.386, 11.172], [4.837, 8.443, 8.119], [9.94, 7.198, 13.661], [6.283, 1.078, 8.735], [0.777, 1.049, 6.7], [6.774, 7.485, 13.414], [5.702, 6.305, 5.691], [0.443, 9.687, 10.023], [4.91, 6.473, 10.068], [7.134, 6.383, 6.563], [2.374, 9.475, 13.508], [3.78, 4.45, 5.436], [2.109, 9.531, 5.576], [1.842, 8.138, 6.417], [5.511, 2.351, 8.09], [7.571, 6.24, 14.215], [2.535, 3.349, 7.39], [4.111, 5.93, 6.087], [8.038, 3.694, 10.594], [6.579, 3.515, 7.867], [9.271, 6.36, 16.109], [0.735, 0.788, 9.809], [4.433, 5.398, 12.362], [9.171, 6.046, 14.498], [9.406, 9.017, 9.976], [4.159, 5.885, 7.711], [8.142, 3.76, 7.589], [2.794, 3.078, 8.959], [1.892, 2.592, 11.534], [10.04, 3.393, 13.077], [0.362, 7.625, 12.374], [8.94, 2.442, 6.988], [2.239, 0.499, 6.274], [9.228, 8.556, 6.931], [8.087, 7.658, 6.161], [5.133, 6.892, 8.554], [8.111, 5.044, 6.564], [3.501, 2.99, 6.125], [4.367, 2.756, 9.158], [4.866, 2.257, 6.615], [0.654, 1.517, 11.253], [2.849, 6.98, 5.768], [6.685, 4.56, 10.914], [3.508, 9.333, 8.449], [3.264, 0.193, 7.555], [6.653, 6.576, 8.106], [2.259, 8.384, 7.986], [7.52, 8.895, 13.44], [9.767, 4.587, 14.167], [3.235, 1.628, 11.646], [4.016, 0.207, 11.292], [0.204, 7.961, 6.474], [2.222, 3.724, 10.345], [7.635, 2.108, 10.69], [6.563, 6.953, 11.919], [5.762, 7.807, 19.45], [1.484, 10.272, 19.957], [8.663, 4.085, 9.1], [6.938, 0.728, 10.219], [3.511, 9.9, 9.962], [9.196, 3.847, 11.737], [5.628, 5.754, 11.345], [1.961, 1.599, 9.142], [1.183, 3.404, 12.757], [9.102, 10.183, 6.679], [2.8, 1.732, 5.343], [9.939, 0.973, 8.908], [10.36, 8.016, 23.23], [4.621, 5.706, 19.723], [8.601, 0.168, 20.086], [6.86, 2.768, 23.233], [8.49, 3.209, 16.648], [1.613, 4.062, 23.605], [3.36, 1.293, 21.843], [2.881, 5.01, 17.684], [10.358, 9.268, 21.647], [3.36, 2.767, 23.231], [2.948, 1.27, 15.847], [9.161, 8.44, 16.826], [8.923, 5.21, 19.56], [8.632, 4.91, 17.558], [8.61, 1.623, 23.657], [3.36, 6.544, 21.845], [6.861, 6.543, 21.845], [8.608, 9.312, 23.605], [8.61, 5.431, 22.132], [8.589, 8.456, 18.707], [10.361, 6.546, 21.841], [1.609, 1.621, 23.655], [1.434, 0.939, 18.464], [8.664, 2.487, 19.442], [2.476, 10.296, 17.105], [0.035, 3.91, 19.642], [3.36, 8.017, 23.232], [5.11, 1.621, 23.656], [1.575, 2.601, 19.679], [4.951, 1.031, 15.501], [10.359, 1.294, 21.844], [0.857, 2.165, 15.97], [2.768, 8.197, 14.441], [5.11, 6.871, 23.657], [3.16, 6.303, 13.697], [6.859, 9.267, 21.648], [10.359, 4.018, 21.65], [2.143, 0.342, 14.267], [6.944, 9.366, 19.512], [9.352, 1.645, 15.9], [6.861, 8.016, 23.232], [4.504, 7.069, 17.641], [0.184, 4.356, 17.646], [5.106, 4.062, 23.605], [8.606, 4.063, 23.607], [3.372, 3.251, 15.116], [6.86, 1.294, 21.845], [7.401, 0.796, 18.26], [8.612, 6.871, 23.657], [5.11, 0.181, 22.132], [2.825, 2.42, 17.584], [0.462, 8.107, 17.515], [3.36, 4.017, 21.647], [3.28, 3.977, 19.316], [6.583, 2.038, 19.762], [1.609, 0.181, 22.13], [5.069, 3.057, 19.274], [5.11, 5.431, 22.133], [5.109, 9.311, 23.605], [8.608, 0.182, 22.132], [6.86, 4.016, 21.649], [1.536, 5.217, 20.048], [5.827, 6.595, 16.227], [1.608, 9.312, 23.603], [9.248, 10.062, 15.603], [1.929, 5.634, 15.078], [3.36, 9.266, 21.648], [10.36, 2.767, 23.233], [1.779, 4.099, 16.386], [1.609, 5.432, 22.133], [1.609, 6.871, 23.657], [5.784, 3.253, 15.112], [9.886, 0.932, 18.017], [0.206, 8.198, 19.738], [9.278, 10.244, 13.256], [6.743, 5.318, 17.303], [0.899, 9.146, 12.786], [4.58, 3.904, 15.118], [1.661, 6.695, 12.295], [5.534, 0.307, 20.0], [6.029, 1.905, 15.255], [4.95, 6.807, 18.996], [7.26, 1.359, 15.11], [5.394, 7.594, 14.303], [7.08, 8.152, 16.476], [4.592, 5.282, 15.102], [9.588, 2.004, 13.778], [6.385, 9.786, 15.172], [2.442, 7.824, 16.77], [8.747, 1.093, 18.921]]}, "structure_after_r2SCAN": {"cell_angstrom": [10.5, 10.5, 29.0], "elements": "O O Si O O O O O O O Si O O O Si Si O O Si Si O O Si Si O O Si O Si Si O Si Si Si Si Si O Si Si O Si O Si O O O O O Si O O O O O O Si O O O O O O O Si O O Si O O O O O Hf O O Hf O O O O O Hf Hf Hf O Hf O O O O Hf O O O Hf O O Hf Hf O O O O O O O Hf O O O Hf Hf Hf O O O O O O O O Hf O O O Hf Hf Hf O Hf O Hf O O Hf O O O O Hf Hf Hf O O O Ca Ca O O B O O B B O O O O O Ca Ca B", "tags": "010111010010110100001001011111000111000000000101000011110111110111111000211212212211112222212211112211211212211121122121221121121222211211221221111111111111111111", "positions_angstrom": [[8.918, 8.432, 8.522], [3.657, 9.815, 12.478], [9.775, 1.052, 7.288], [8.144, 10.106, 10.365], [9.776, 7.997, 11.172], [5.661, 0.46, 11.168], [4.837, 8.443, 8.119], [10.056, 7.51, 13.68], [6.283, 1.078, 8.735], [0.777, 1.049, 6.7], [6.868, 7.757, 13.308], [5.702, 6.305, 5.691], [0.479, 9.718, 9.983], [4.923, 6.51, 10.071], [7.134, 6.383, 6.563], [2.388, 9.742, 13.509], [3.78, 4.45, 5.436], [2.109, 9.531, 5.576], [1.842, 8.138, 6.417], [5.511, 2.351, 8.09], [7.66, 6.545, 14.148], [2.535, 3.349, 7.39], [4.111, 5.93, 6.087], [8.049, 3.769, 10.604], [6.579, 3.515, 7.867], [9.336, 6.678, 16.075], [0.743, 0.824, 9.81], [4.55, 5.596, 12.427], [9.255, 6.347, 14.482], [9.422, 9.067, 9.964], [4.159, 5.885, 7.711], [8.142, 3.76, 7.589], [2.794, 3.078, 8.959], [1.894, 2.676, 11.514], [10.098, 3.649, 13.039], [0.453, 7.848, 12.359], [8.94, 2.442, 6.988], [2.239, 0.499, 6.274], [9.228, 8.556, 6.931], [8.087, 7.658, 6.161], [5.133, 6.892, 8.554], [8.111, 5.044, 6.564], [3.501, 2.99, 6.125], [4.367, 2.756, 9.158], [4.866, 2.257, 6.615], [0.663, 1.576, 11.246], [2.849, 6.98, 5.768], [6.738, 4.682, 10.938], [3.508, 9.333, 8.449], [3.264, 0.193, 7.555], [6.653, 6.576, 8.106], [2.259, 8.384, 7.986], [7.612, 9.176, 13.31], [9.851, 4.923, 14.019], [3.25, 1.721, 11.585], [4.037, 0.297, 11.256], [0.204, 7.961, 6.474], [2.199, 3.778, 10.289], [7.621, 2.184, 10.694], [6.638, 7.154, 11.831], [5.828, 8.805, 19.309], [1.68, 11.207, 19.933], [8.663, 4.085, 9.1], [6.96, 0.784, 10.221], [3.543, 9.938, 9.95], [9.246, 3.962, 11.676], [5.708, 5.9, 11.365], [1.967, 1.608, 9.124], [1.223, 3.557, 12.69], [9.102, 10.183, 6.679], [2.8, 1.732, 5.343], [9.939, 0.973, 8.908], [10.593, 8.964, 23.209], [4.866, 6.624, 19.724], [8.765, 1.17, 20.051], [7.092, 3.717, 23.211], [8.663, 3.729, 16.336], [1.846, 5.01, 23.583], [3.593, 2.241, 21.822], [3.039, 5.614, 17.619], [10.591, 10.216, 21.625], [3.593, 3.715, 23.209], [2.991, 1.688, 15.694], [9.232, 8.822, 16.788], [9.189, 6.051, 19.478], [8.732, 5.213, 17.589], [8.843, 2.571, 23.636], [3.593, 7.492, 21.824], [7.094, 7.491, 21.823], [8.841, 10.26, 23.583], [8.843, 6.379, 22.111], [8.679, 9.357, 18.604], [10.594, 7.494, 21.82], [1.842, 2.569, 23.634], [1.601, 1.798, 18.39], [8.748, 3.444, 19.126], [2.458, 10.873, 17.109], [0.384, 4.944, 19.608], [3.593, 8.965, 23.211], [5.342, 2.569, 23.635], [1.862, 3.54, 19.562], [4.995, 1.37, 15.359], [10.592, 2.243, 21.823], [0.968, 2.651, 15.884], [2.792, 8.526, 14.502], [5.343, 7.819, 23.635], [3.302, 6.644, 13.688], [7.092, 10.215, 21.627], [10.592, 4.966, 21.629], [2.14, 0.652, 14.18], [7.106, 10.287, 19.485], [9.457, 2.042, 15.871], [7.094, 8.964, 23.21], [4.704, 7.729, 17.547], [0.339, 4.907, 17.565], [5.339, 5.01, 23.584], [8.839, 5.011, 23.585], [3.476, 3.633, 14.928], [7.093, 2.242, 21.824], [7.531, 1.597, 18.2], [8.845, 7.819, 23.636], [5.343, 1.129, 22.11], [3.013, 2.938, 17.353], [0.511, 8.483, 17.534], [3.592, 4.965, 21.626], [3.56, 4.943, 19.374], [6.773, 2.916, 19.742], [1.842, 1.13, 22.108], [5.254, 3.925, 19.284], [5.342, 6.38, 22.111], [5.342, 10.259, 23.584], [8.841, 1.13, 22.11], [7.092, 4.964, 21.628], [1.824, 6.22, 19.997], [5.956, 6.963, 16.184], [1.841, 10.26, 23.582], [9.427, 10.408, 15.597], [2.016, 5.934, 14.938], [3.593, 10.214, 21.626], [10.593, 3.715, 23.211], [1.955, 4.542, 16.366], [1.842, 6.38, 22.111], [1.842, 7.819, 23.636], [5.891, 3.588, 15.094], [10.026, 1.689, 17.977], [0.309, 9.236, 19.654], [9.427, 10.524, 13.291], [6.869, 5.78, 17.361], [0.953, 9.395, 12.73], [4.689, 4.249, 15.045], [1.795, 6.986, 12.269], [5.719, 1.231, 19.998], [6.106, 2.23, 15.209], [5.136, 7.699, 18.915], [7.329, 1.65, 15.129], [5.47, 7.896, 14.179], [7.221, 8.512, 16.298], [4.708, 5.629, 15.132], [9.654, 2.281, 13.77], [6.391, 10.097, 14.987], [2.544, 8.446, 16.846], [8.87, 1.945, 18.792]]}, "run_times": ["melt and quench of 2 cells with the learned potential PET-MAD, 64 runs (162 atoms): 2,116 to 6,489 s each on 4 vCPUs (AMD EPYC, Intel Xeon).", "r²SCAN relaxation, 128 runs (162 atoms): 113 to 1,052 s each on 16 vCPUs (AMD EPYC, Intel Xeon).", "HSE06 single point, 4 runs (162 atoms): 430 to 796 s each on 16 vCPUs (AMD EPYC, Intel Xeon)."]}